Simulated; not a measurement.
{"formula": "Ba3N", "space_group": "P6_3/mcm", "property": "surface energy and work function", "of": {"face": "(1 0 -1 0)", "termination": "Ba, with BaN at 1.79 Å beneath it as cut"}, "method": {"name": "r²SCAN+rVV10 on a slab", "program": "dft", "known_error": "In our r²SCAN tests, work functions were 0.2 eV too low on average and up to 0.7 (37 faces of 16 crystals), and five elements' mean surface energies within 21% of measurement; compounds' are untested."}, "notes": ["The slab was started in the crystal's magnetic order, and no other was tried at the face.", "The surface stress is rough: in our test on one face of a metal, it went from 0.8 to 1.9 N/m with the mesh and the thickness.", "Layers, chains or molecules can stay where the learned potential left them, with forces under the limit, so the outer atoms' moves are unsure.", "The cut breaks no bond between nearest neighbours.", "The slab is bare and stoichiometric. A learned potential (PET-OMat) chose its cut and starting positions, from which r²SCAN+rVV10 relaxed it. A reconstruction may have been missed, and no other thickness was tried."], "caution": "The crystal's structure or ground state is in some doubt; see the notes after the results.", "values": {"surface_energy_J_per_m2": 0.27, "work_function_eV": 2.67, "tensile_surface_stress_averaged_over_directions_N_per_m": 0.2, "outer_atoms_move_out_from_slab_middle_A": {"Ba": 0.0}}, "structure": {"cell": {"a": 7.69, "c": 6.995}, "sites": [["Ba", "6g", 0.2696, 0, 0.25], ["N", "2b", 0, 0, 0]], "relaxed_in": "r²SCAN+rVV10", "starting_structure": "a calculated one from the Materials Project", "slab": {"atoms": 16, "thickness_A": 13.3, "surface_cell": {"a": 6.99, "b": 7.69, "gamma": 90.0}}}, "ground_state": {"method": "r²SCAN+rVV10", "program": "dft", "energy_above_hull_meV_per_atom": 0, "magnetic_order": "none"}, "notes_on_the_results": {"notes": ["The remaining notes are on the crystal's structure and ground state.", "No moments are counted, by the atomic spheres and the net moment, but the run that gives the ground state's energy is spin-polarised, which the real crystal may not be. Its spin density's absolute value adds up to 0.17 μB per atom. Other results here may be for a state without spin."]}, "run_times": {"this_property": ["The learned potential PET-OMat, first guess at the structure, which DFT may not use (8 atoms): 9 s on 4 vCPUs (AMD EPYC).", "The learned potential PET-OMat, screening and relaxations of candidate slabs, 3 runs (at most 96 atoms): from 32 s (1 face) to 3.0 min (12 faces) on 16 vCPUs, summing to 4.4 min.", "r²SCAN+rVV10 relaxation in a fixed cell, 4 runs (spin-polarised, cell with vacuum): from 67 s (16 atoms, 30 k-points, 4 steps) to 9.9 min (40 atoms, 12 k-points, 6 steps) on 16 vCPUs (AMD EPYC), summing to 25 min.", "r²SCAN+rVV10 single point, 7 runs (spin-polarised): from 91 s (16 atoms, 64 k-points, cell with vacuum) to 11 min (40 atoms, 24 k-points, cell with vacuum) on 16 vCPUs (AMD EPYC), summing to 27 min.", "Together these used 15 vCPU-hours.", "These runs were for 4 cuts of its faces together."]}}